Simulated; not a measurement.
{"formula": "Ba2Pt6InSi", "space_group": "C2/m", "property": "relaxed structure and formation energy", "method": {"name": "r²SCAN", "program": "our DFT code", "known_error": "On alloys and other crystals with few anions or none in our tests, it missed measured formation enthalpies by 0.05 eV per atom and volumes by 1.5% on average. Its competing phases and elements may have used any of our builds. Put on one zero, their energies agreed within 0.13 meV per atom in nine of ten, but about one magnetic run in fifty ended in another state."}, "notes": ["A learned potential took the relaxation's first steps, and DFT finished it. No distortion of lower symmetry was looked for, except any that an order of spins or orbitals brings, so the crystal may be unstable against one.", "The values with spin–orbit coupling rest on a further run, with no atom moved. All the others leave it out. In our tests on six compounds, our DFT code and VASP differed by 0.01 eV per atom on average in the coupling's effect on the formation energy.", "The hull is built from a list of measured and predicted phases of these elements, in the same method. Most of those were relaxed by a learned potential and then loosely by DFT, which in a few left the potential's cell as it was.", "In our tests the cohesive energies of 22 transition metals missed by 0.4 eV per atom on average, and a compound carries its elements' errors in proportion.", "The states at the Fermi level are averaged over about 0.1 eV.", "A label such as Pt1 counts that element's sites, in the structure's order.", "The formation energy is relative to bcc Ba, fcc Pt, tetragonal In and diamond Si.", "Our list of phases has no other structure of this formula, so none was compared."], "structure": {"cell": {"a": 12.157, "b": 5.667, "c": 8.36, "beta": 128.54}, "sites": [["Ba", "4i", 0.2564, 0, 0.8127], ["Pt", "4i", 0.2532, 0, 0.3792], ["Pt", "8j", 0.0326, 0.2448, 0.3049], ["In", "2a", 0, 0, 0], ["Si", "2d", 0, 0.5, 0.5]], "relaxed_in": "r²SCAN", "before_relaxation": {"source": "a calculated one from the Alexandria database", "space_group": "C2/m", "cell": {"a": 12.221, "b": 5.744, "c": 8.393, "beta": 128.43}, "sites": [["Ba", "4i", 0.2594, 0, 0.8135], ["Pt", "4i", 0.253, 0, 0.3828], ["Pt", "8j", 0.0309, 0.243, 0.3055], ["In", "2a", 0, 0, 0], ["Si", "2d", 0, 0.5, 0.5]]}}, "values": {"formation_energy_eV_per_atom": -0.792, "energy_above_hull_meV_per_atom": 61, "cohesive_energy_eV_per_atom": 5.31, "band_gap_eV": 0.0, "states_at_fermi_level_per_eV_per_atom": 0.34, "unenhanced_sommerfeld_coefficient_mJ_per_K2_per_mol_of_atoms": 0.8, "density_g_per_cm3": 11.71, "volume_Å3_per_atom": 22.53, "magnetic_order": "none", "formation_energy_with_spin_orbit_eV_per_atom": -0.747, "band_gap_with_spin_orbit_eV": 0.0, "states_at_fermi_level_with_spin_orbit_per_eV_per_atom": 0.38, "dimensions_of_bonding": 3, "is_polar": false, "nearest_neighbours_Å": {"Pt–Si": 2.39, "Pt–In": 2.71, "Ba–Pt": 3.22}, "neighbours": {"Ba": "11 Pt at 3.22 to 3.62 Å and 2 In at 3.67 Å", "Pt1": "1 Si at 2.50 Å, 4 Pt (2 at 2.70 and 2 at 2.73 Å), 1 In at 2.71 Å and 3 Ba (2 at 3.22 and 1 at 3.60 Å) [2 more Pt at 3.51 Å]", "Pt2": "1 Si at 2.39 Å, 4 Pt at 2.70 to 2.89 Å, 1 In at 2.71 Å and 4 Ba at 3.31 to 3.62 Å", "In": "6 Pt at 2.71 Å and 4 Ba at 3.67 Å", "Si": "6 Pt (4 at 2.39 and 2 at 2.50 Å)"}, "shortest_distances_of_other_pairs_Å": {"Ba–Si": 3.8}, "lowest_mixture_of_other_formulas": [{"formula": "Ba2Pt4Si", "space_group": "I-4m2", "share_of_atoms": 0.573, "formation_energy_eV_per_atom": -0.989, "structure_is_from": "our own calculations"}, {"formula": "Pt3In2", "space_group": "P6_3/mmc", "share_of_atoms": 0.227, "formation_energy_eV_per_atom": -0.583, "structure_is_from": "the Materials Project"}, {"formula": "BaPt2", "space_group": "Fd-3m", "share_of_atoms": 0.109, "formation_energy_eV_per_atom": -0.863, "structure_is_from": "the Materials Project"}, {"formula": "Pt7InSi2", "space_group": "I4/mmm", "share_of_atoms": 0.091, "formation_energy_eV_per_atom": -0.662, "structure_is_from": "Alexandria"}], "energy_above_that_mixture_meV_per_atom": 61}, "notes_on_the_results": {"notes": ["No lower state came from starting with parallel spins."]}, "run_times": {"relaxation_and_ground_state": ["The learned potential PET-MAD, first guess at the structure, which DFT may not use (10 atoms): 17 s on 4 vCPUs (Intel Xeon).", "Our DFT code, r²SCAN single point, 2 runs (10 atoms): 11 s (144 k-points, light settings) and 14 s (45 k-points, spin-polarised) on 4 vCPUs (AMD EPYC).", "Our DFT code, r²SCAN single point, 3 runs (10 atoms): from 8 s (144 k-points, spin-polarised, light settings) to 14 s (400 k-points) on 16 vCPUs (AMD EPYC), summing to 35 s.", "Our DFT code, r²SCAN relaxation (10 atoms, 180 k-points, 6 steps): 17 s on 16 vCPUs (AMD EPYC).", "Our DFT code, r²SCAN single point with band energies (10 atoms, 200 k-points, bands at 300 k-points): 25 s on 16 vCPUs (AMD EPYC).", "Our DFT code, r²SCAN single point with density of states (10 atoms, 75 k-points, 600-point k-mesh for the density of states): 17 s on 16 vCPUs (AMD EPYC).", "Our DFT code, r²SCAN+SOC single point with density of states (10 atoms, 75 k-points, 600-point k-mesh for the density of states): 44 s on 16 vCPUs (AMD EPYC).", "Together these used 40 vCPU-minutes."]}}